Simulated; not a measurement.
{"formula": "Mn2VO4", "space_group": "Cm", "property": "Bader charges", "method": {"name": "r²SCAN+U (U = 1.7 eV on Mn and 1 eV on V), with Bader's analysis of the density", "program": "our DFT code", "known_error": "In our tests on over 100 crystals, our DFT code's and VASP's mean charges of an element differed by 0.01 e in the median, and by about 0.3 e at most, in perchlorates, where our DFT code's match a calculation with all the electrons."}, "notes": ["Sites are numbered by element in the order of the structure's list, and are given only where an element's atoms differ by 0.05 e or more.", "A Bader charge is not an oxidation state: in a salt it's usually smaller, and in an alloy it also counts how the atoms share the space.", "Our own script averages the atoms' charges, and gives any maximum of the density on a bond between two like atoms of a non-metal or metalloid to those atoms.", "The remaining notes are on the crystal's structure and ground state.", "In our tests on oxides, the gap in r²SCAN with a U missed measured ones by 0.5 eV on average, and was about as often too wide as too narrow.", "r²SCAN+U can choose the wrong magnetic order, or give one to a crystal that really has none.", "With a U, an order of the d orbitals can distort a crystal far more than it really does."], "caution": "The crystal's structure or ground state is in some doubt; see the notes after the results.", "values": {"mean_charges_e": {"Mn": 1.64, "V": 1.96, "O": -1.31}, "charges_of_unlike_sites_e": {"Mn1": 1.53, "Mn2": 1.52, "Mn3": 1.75, "V1": 1.99, "V2": 1.93, "O1": -1.29, "O2": -1.35, "O3": -1.3, "O4": -1.3, "O5": -1.3, "O6": -1.32}, "mean_basin_volumes_Å3": {"Mn": 9.4, "V": 8.7, "O": 12.8}}, "structure": {"cell": {"a": 10.444, "b": 6.059, "c": 6.101, "beta": 125.53}, "sites": [["Mn", "2a", 0, 0, 0], ["Mn", "2a", 0.3761, 0, 0.6069], ["Mn", "4b", 0.1284, 0.246, 0.6162], ["V", "2a", 0.3771, 0, 0.1038], ["V", "2a", 0.7552, 0, 0.2241], ["O", "2a", 0.1297, 0, 0.4086], ["O", "2a", 0.1411, 0, 0.8786], ["O", "2a", 0.6267, 0, 0.3413], ["O", "2a", 0.6322, 0, 0.8341], ["O", "4b", 0.3616, 0.2263, 0.8649], ["O", "4b", 0.3897, 0.2383, 0.3535]], "relaxed_in": "r²SCAN+U (U = 1.7 eV on Mn and 1 eV on V)", "starting_structure": "a calculated one from the Materials Project"}, "ground_state": {"method": "r²SCAN+U", "program": "our DFT code", "energy_above_hull_meV_per_atom": 75, "magnetic_order": "ferrimagnetic"}, "notes_on_the_results": {"notes": ["The remaining notes are on the crystal's structure and ground state.", "The crystal's relaxation began in space group R3m with 14 atoms in the primitive cell, and didn't keep that symmetry.", "Another structure of this formula, one built by analogy in space group C2/c, lies 66 meV per atom below the crystal.", "Against the structure on which the magnetic orders were first compared, the lowest one's relaxation strains the crystal by up to 1.1% and shifts atoms by up to 0.15 Å."]}, "run_times": {"this_property": ["Our DFT code, r²SCAN+U single point with Bader charges (14 atoms, 6×6×6 k-mesh, spin-polarised): 55 s on 16 vCPUs (Intel Xeon)."]}}